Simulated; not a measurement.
{"formula": "RbCe2CuTe4", "space_group": "Cmcm", "property": "orbital make-up of the electronic states", "method": {"name": "r²SCAN+rVV10, with Löwdin's projections of the states", "program": "our DFT code", "known_error": "In our tests on 61 crystals, our DFT code and VASP agreed within 0.05 eV on a centre and 1 point on a share nine times in ten, but another choice of orbitals often changes a share by 10 to 60% of itself, and typically moves a centre by 0.1 eV, or by 0.3 for an early metal's d and 0.7 for a metal's p."}, "notes": ["Our DFT code projects the states on free atoms' orbitals, made orthogonal by Löwdin's method, and our own script averages over energy, so counts and shares are approximate.", "A shell's centre is the mean energy of the middle 80% of its filled states, over all its element's atoms, and its marks are the means around their 10% and 90% points. Its count includes its share of the bonds, so a formally empty shell has one too.", "Energies are from the valence-band top, and states are counted down to −12 eV, or −17 for Rb 4p, Ce 5d, Te 5s and Te 5p. A shell may have gaps between its marks, so its centre is a mean and needn't be a level. Weight in a distant band can pull a mark far out, and the centre too.", "The shares of the highest filled and the lowest empty state are means over any states that are degenerate with them. Those within 0.3 eV can differ, since a flatter band nearby can outweigh that state.", "The rest of the states lies in shells that aren't named, such as most elements' outer s, or in no orbital, as between the atoms. Most metals' empty p shells aren't projected on, so their neighbours' counts and shares take in part of that weight.", "The d shell of Ce is wide enough to take in part of the neighbours' states, so its weight in the filled states can be too high.", "These states are calculated without spin–orbit coupling, which would split Ce 4f, Rb 4p and Te 5p.", "The remaining notes are on the crystal's structure and ground state.", "r²SCAN leaves the 4f electron of trivalent Ce at the Fermi level, which can make an insulator a metal. A partly filled 4f shell has several states in r²SCAN, and a calculation can end in one that is up to 0.1 eV per atom above the lowest.", "Beside the open 4f shell of trivalent Ce, Eu or Yb, the gap in r²SCAN+rVV10 usually opens at the 4f levels, and was 4 to 8 times too narrow in our tests on five oxides.", "With spin–orbit coupling a gap in r²SCAN+rVV10 is usually too narrow, so it needn't be nearer the real one than the gap without.", "r²SCAN+rVV10 can choose the wrong magnetic order, or give one to a crystal that really has none."], "caution": "The crystal's structure or ground state is in some doubt; see the notes after the results.", "structure": {"cell": {"a": 4.509, "b": 15.572, "c": 15.596}, "sites": [["Rb", "4c", 0, 0.1064, 0.25], ["Ce", "8f", 0, 0.364, 0.0618], ["Cu", "4c", 0, 0.8394, 0.25], ["Te", "4a", 0, 0, 0], ["Te", "4c", 0, 0.4298, 0.25], ["Te", "8f", 0, 0.2662, 0.6176]], "relaxed_in": "r²SCAN+rVV10", "starting_structure": "a calculated one from the Open Quantum Materials Database"}, "values": {"filled_shells": {"Rb 4p": {"electrons_per_atom": 6.0, "centre_eV": -11.4, "lower_mark_eV": -11.7, "upper_mark_eV": -10.8}, "Ce 5d": {"electrons_per_atom": 1.9, "centre_eV": null, "lower_mark_eV": null, "upper_mark_eV": -1.3}, "Ce 4f": {"electrons_per_atom": 1.3, "centre_eV": -0.14, "lower_mark_eV": -1.5, "upper_mark_eV": 0.0}, "Cu 3d": {"electrons_per_atom": 9.8, "centre_eV": -2.14, "lower_mark_eV": -3.1, "upper_mark_eV": -1.0}, "Te 5s": {"electrons_per_atom": 1.7, "centre_eV": -10.78, "lower_mark_eV": -11.4, "upper_mark_eV": -10.0}, "Te 5p": {"electrons_per_atom": 4.7, "centre_eV": -2.39, "lower_mark_eV": -3.7, "upper_mark_eV": -1.0}}, "shares_within_0.3_eV_of_the_valence_band_top_percent": {"Ce 4f": 99}, "shares_within_0.3_eV_of_the_conduction_band_bottom_percent": {"Ce 4f": 47, "Ce 5d": 45, "Te 5p": 4, "the rest": 4}, "shares_of_the_highest_filled_state_percent": {"Ce 4f": 100}, "shares_of_the_lowest_empty_state_percent": {"Ce 5d": 74, "Ce 4f": 11, "Te 5p": 6, "Cu 3d": 2, "the rest": 7}}, "ground_state": {"method": "r²SCAN+rVV10", "program": "our DFT code", "energy_above_hull_meV_per_atom": 12, "magnetic_order": "antiferromagnetic", "kind_of_order_is_decided_in_this_method": false}, "notes_on_the_results": {"notes": ["Part of Ce 5d lies far down, among the s bands, which pull its lower mark down to −9.2 eV, and can pull its centre too, which comes out at −3.05 eV, so neither is given as a value.", "The highest energy at which Rb 4p holds most of the states is −11.20 eV, with no empty range between that and the next filled states.", "The remaining notes are on the crystal's structure and ground state.", "The magnetic order is undecided, since the states that were compared may fill their orbitals differently."]}, "run_times": {"this_property": ["Our DFT code, r²SCAN+rVV10 single point with density of states (16 atoms, 147 k-points, 676-point k-mesh for the density of states, spin-polarised): 15 min on 16 vCPUs (Intel Xeon)."]}}